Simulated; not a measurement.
{"formula": "Ag2MnTeO6", "space_group": "R3", "property": "band gap and magnetic moments under pressure", "method": {"name": "r²SCAN+U (U = 1.7 eV on Mn), from cells of slightly less and more volume with the shape and atoms relaxed, at 0 K", "program": "dft", "known_error": "In our tests of r²SCAN on nine mostly stiff crystals without moments, the gap's dE/d ln V was on average 1.0 eV from the measured one and its dE/dP 7 meV per GPa, though a soft crystal's error per GPa can be many times that, and those tests say nothing of a magnet's slopes."}, "notes": ["The slopes leave out spin–orbit coupling, which can change them.", "The remaining notes are on the crystal's structure and ground state.", "In our tests on oxides, the gap in r²SCAN with a U missed measured ones by 0.5 eV on average, and was about as often too wide as too narrow.", "r²SCAN+U can choose the wrong magnetic order, or give one to a crystal that really has none."], "caution": "Some of these results are doubtful; see the notes after them.", "values": {"gap_slope_with_pressure_meV_per_GPa": -3.7, "gap_slope_with_log_volume_eV": 0.42, "least_direct_gap_slope_with_log_volume_eV": 0.6, "log_moment_slope_with_log_volume": 0.29, "hydrostatic_bulk_modulus_GPa": 112}, "structure": {"cell": {"a": 5.124, "c": 16.826}, "sites": [["Ag", "3a", 0, 0, 0], ["Ag", "3a", 0, 0, 0.2869], ["Mn", "3a", 0, 0, 0.4794], ["Te", "3a", 0, 0, 0.8074], ["O", "9b", 0.008, 0.3844, 0.0794], ["O", "9b", 0.0498, 0.7148, 0.5409]], "relaxed_in": "r²SCAN+U (U = 1.7 eV on Mn)", "starting_structure": "a calculated one, made by putting other elements into a structure from the Materials Project or the Crystallography Open Database and relaxing it with the learned potential PET-OMat"}, "ground_state": {"method": "r²SCAN+U", "program": "dft", "energy_above_hull_meV_per_atom": 0, "band_gap_eV": 1.44, "band_gap_with_spin_orbit_eV": 1.39, "magnetic_order": "ferromagnetic"}, "notes_on_the_results": {"notes": ["With 2% less and more volume (steps of 0.02 in ln V), and the shape and atoms relaxed, in the same magnetic order, the pressure changes by +2.37 and −2.09 GPa, which is a bulk modulus of 112 GPa. Each 1% of volume changes a by 0.23% and c by 0.54%.", "The r²SCAN+U gap changes by −11 meV when squeezed and by +6 meV when stretched, so dE/d ln V is 0.42 eV and dE/dP is −3.7 meV per GPa. The two sides differ, so that slope is rough.", "The least direct gap changes by −14 meV when squeezed and by +10 meV when stretched, so its dE/d ln V is 0.60 eV and its dE/dP is −5.4 meV per GPa.", "The integral of the spin density's size, which is 0.36 μB per atom, changes by −0.58% when squeezed and by +0.59% when stretched, so d ln m/d ln V is 0.29. The net moment doesn't change.", "Its elastic constants didn't settle whether the structure is mechanically stable, and these results are for it with its symmetry kept.", "A slope of under 1 eV in the volume is within the method's error, so even its sign is unsure."]}, "run_times": {"this_property": ["r²SCAN+U relaxation in a fixed cell, 5 runs (10 atoms, 320 k-points, spin-polarised): from 19 s (3 steps) to 34 s (5 steps) on 16 vCPUs (AMD EPYC), summing to 2.1 min.", "r²SCAN+U single point with band energies, 3 runs (10 atoms, 320 k-points, spin-polarised): from 14 s (bands at 53 k-points) to 16 s (bands at 54 k-points) on 16 vCPUs (AMD EPYC), summing to 45 s.", "Together these used 46 vCPU-minutes."]}}